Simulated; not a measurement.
{"material": "amorphous SiO₂/largely crystalline HfO₂ with an oxide layer of Ac", "family": "dipole layers between amorphous silica and largely crystalline hafnia", "design": {"dopant": "Ac", "codopant": null, "share": 50}, "added_cations_1e14_per_cm2": {"Ac": 7.26}, "method": "Learned potentials made this structure. NEP89 quenched the two films, and PET-MAD relaxed them, and then, with every mass set to 25 u, melted the middle of the stack at 5000 K, held it at 3200 K for 4.5 ps, cooled it to 1400 K in 9 ps and then to 100 K, and relaxed it. r²SCAN at 500 eV (PAW, Γ point, dipole correction) then relaxed it for up to 12 steps, towards 0.12 eV/Å. Atoms tagged 0 stayed where the potentials put them, and those tagged 2 moved as one body. The undoped stacks' and crystalline oxides' values were calculated beforehand in the DFT code, with the same PAW files. A threshold shift is the vacuum step of a blank, which is the same stack with a layer of HfO₂, less this stack's.", "check_against_measurements": "This method missed its check: for six elements, differences between mean shifts were 0.32 V off, where 0.25 was allowed and predicting no change gives 0.44. That supports a large change's direction, and not its size. The other quantities are unchecked. No measured shift was compared for Ac.", "limits": "There is no silicon channel, gate metal or fixed charge, and the layer was put at the interface by hand. The potentials have no explicit long-range electrostatics. PET-MAD's energies favour large dipoles more than r²SCAN's do, so it probably exaggerates differences between layers. The slab's free faces can set its gap. The melt's height is fixed by an assumed volume for each oxide, which the added thickness mostly repeats.", "note": "This is one small glass. Its step scatters from glass to glass by 0.6 to 1.2 V, depending on the layer, so only the mean of many is a prediction. A state's shares are as the DFT code divides it among the atoms, and another division would give other shares.", "zero_of_the_shifts": "The blank only adds HfO₂ to HfO₂, which should shift nothing, yet its vacuum step lies 0.26 ± 0.05 V from that of the stack with no layer, for an unknown cause. So the zero of these shifts is unsure by about that much, and those from the blank were mostly more negative than the measured ones.", "threshold_shift_of_all_cells_V": {"mean": -0.705, "standard_error": 0.076, "cells": 128, "mean_from_the_stack_with_no_layer": -0.44}, "r2SCAN": {"vacuum_step_hafnia_less_silica_eV": -1.401, "slab_gap_eV": 3.541, "highest_filled_state_shares": {"O": 0.92, "Si": 0.01, "Hf": 0.01, "Ac": 0.06}, "lowest_empty_state_shares": {"O": 0.4, "Si": 0.0, "Hf": 0.6, "Ac": 0.0}, "threshold_shift_V": -0.984, "largest_force_left_eV_per_angstrom": 0.448, "dopants": {"Ac": {"effective_coordination_number": 5.62, "oxygen_bond_angstrom": 2.518, "share_of_its_oxygens_on_Si": 0.5, "share_of_its_oxygens_on_Hf": 0.53}}, "Si_O_Si_bridges": 41, "oxygens_on_one_Si": 14, "O_O_bonds": 0}, "structure_from_the_learned_potentials": {"cell_angstrom": [10.5, 10.5, 30.0], "elements": "O Si Si Si O O O Si O O O Si Si O Si O Si Si Si O Si O O Si O O O Si Si O O O O O Si O O Si O O Si O O O O Si O O Si O O O O Si O Si O O O Si Si O O Si O O O O O O O O Hf O O Hf O O O O Hf O O Hf Hf O Hf O O O Hf O Hf O O O O O Hf O Hf O O O Hf O O Hf O O Hf Hf O O Hf O O O O Hf Hf O O O O Hf O Hf O O Hf O O O Hf O O O Hf O Hf O O Hf O O O O O Ac O Ac O O Ac Ac O Ac O Ac Ac O O Ac", "tags": "11100011111001000110111001011001110001011000001100101011000001110010000121212211121221122211111221212111221211112122221122111122221211222222112111111111111111111111", "positions_angstrom": [[6.963, 2.862, 10.318], [6.245, 4.301, 10.238], [6.728, 6.951, 9.147], [1.159, 3.825, 6.033], [6.919, 7.622, 6.049], [6.469, 1.469, 6.27], [10.268, 4.038, 9.947], [10.421, 2.712, 10.96], [10.318, 8.943, 12.546], [1.399, 7.185, 11.312], [4.44, 9.415, 11.125], [8.874, 3.632, 6.358], [10.361, 4.846, 8.534], [5.065, 8.425, 17.363], [3.841, 4.795, 5.837], [1.033, 4.197, 7.62], [7.846, 0.888, 6.947], [6.982, 1.183, 9.9], [4.17, 0.117, 10.087], [4.77, 3.497, 5.438], [7.851, 3.908, 16.606], [10.21, 1.254, 10.206], [2.538, 8.871, 12.873], [8.081, 8.376, 6.932], [1.217, 0.791, 8.27], [7.035, 6.913, 13.277], [1.856, 8.238, 7.45], [4.146, 8.746, 12.573], [0.518, 10.493, 9.505], [8.982, 2.022, 6.652], [10.392, 9.069, 8.902], [7.129, 5.182, 21.038], [6.381, 7.428, 10.648], [5.999, 5.009, 11.707], [2.26, 1.358, 7.167], [3.602, 4.779, 7.436], [3.718, 9.927, 8.66], [9.719, 9.526, 13.935], [2.317, 4.683, 5.244], [7.393, 0.546, 11.275], [2.796, 2.199, 12.186], [7.567, 8.204, 8.492], [1.594, 2.268, 6.018], [10.159, 4.002, 5.407], [4.715, 6.122, 5.515], [6.066, 3.047, 6.321], [3.583, 3.55, 12.657], [5.447, 0.916, 9.537], [0.318, 7.854, 7.926], [0.245, 6.421, 8.699], [1.451, 9.866, 10.691], [8.157, 9.908, 6.391], [1.52, 2.96, 11.37], [4.162, 3.597, 8.378], [9.58, 2.775, 12.321], [6.1, 6.641, 12.057], [7.372, 3.883, 5.796], [3.384, 2.216, 7.979], [7.768, 0.681, 8.533], [3.17, 9.232, 7.284], [5.41, 7.195, 6.525], [4.543, 4.167, 9.861], [7.164, 5.378, 9.441], [1.264, 8.691, 11.833], [5.585, 6.609, 8.04], [2.811, 0.039, 6.39], [3.423, 1.294, 10.969], [9.612, 7.793, 6.805], [8.996, 4.578, 7.681], [4.389, 8.449, 6.593], [5.712, 3.369, 7.893], [4.492, 7.102, 12.309], [4.25, 10.474, 24.327], [5.018, 3.159, 19.805], [5.722, 10.475, 22.942], [3.182, 10.378, 20.663], [2.957, 8.732, 24.699], [8.242, 6.974, 22.748], [5.137, 1.851, 14.402], [6.929, 8.769, 21.075], [1.249, 1.782, 18.149], [8.246, 3.474, 22.749], [4.305, 5.479, 20.541], [4.25, 3.475, 24.33], [6.834, 5.228, 23.234], [10.437, 7.927, 18.002], [3.53, 6.937, 16.81], [5.717, 6.976, 22.94], [0.151, 1.724, 24.75], [0.15, 8.726, 24.752], [5.981, 1.696, 18.763], [1.702, 8.775, 20.98], [0.374, 9.388, 19.375], [4.917, 1.701, 17.181], [9.578, 5.677, 19.952], [2.997, 10.476, 22.741], [5.398, 8.724, 24.755], [6.804, 6.993, 19.117], [9.502, 3.474, 24.33], [9.393, 8.633, 20.494], [1.584, 5.229, 23.228], [9.959, 0.646, 20.019], [8.554, 2.715, 15.767], [1.796, 5.168, 21.082], [1.587, 1.727, 23.227], [0.466, 6.978, 22.937], [10.216, 2.993, 18.303], [6.837, 1.725, 23.235], [2.289, 1.755, 21.081], [7.28, 1.696, 20.906], [5.761, 8.845, 19.174], [2.884, 6.923, 20.571], [5.722, 3.476, 22.943], [4.859, 0.31, 19.735], [1.586, 8.727, 23.225], [0.471, 10.476, 22.936], [0.148, 5.226, 24.753], [5.395, 5.226, 24.756], [7.17, 10.369, 18.823], [3.139, 3.616, 20.599], [9.5, 6.976, 24.33], [8.248, 10.469, 22.749], [4.211, 8.476, 20.411], [9.376, 8.357, 15.045], [1.905, 2.02, 16.316], [8.19, 10.4, 20.628], [2.995, 3.477, 22.746], [9.505, 10.473, 24.329], [8.208, 5.228, 24.703], [8.211, 1.727, 24.704], [0.434, 8.919, 16.339], [2.955, 5.231, 24.699], [0.163, 10.494, 17.488], [2.353, 8.534, 16.183], [6.835, 8.725, 23.233], [2.99, 6.985, 22.744], [0.469, 3.478, 22.937], [2.958, 1.728, 24.698], [4.247, 6.977, 24.328], [5.398, 1.725, 24.756], [5.84, 5.041, 19.326], [2.286, 3.4, 18.846], [8.208, 8.725, 24.706], [8.235, 6.927, 20.608], [4.647, 6.403, 15.237], [2.434, 6.91, 18.682], [4.801, 5.459, 17.734], [6.59, 4.43, 15.696], [8.68, 0.236, 13.87], [0.504, 5.373, 17.905], [4.957, 9.336, 13.796], [0.108, 2.092, 14.626], [2.114, 0.034, 19.012], [2.28, 5.428, 16.282], [9.124, 3.348, 20.432], [6.895, 6.926, 15.612], [0.512, 10.23, 14.714], [4.234, 3.846, 15.675], [8.743, 5.259, 16.788], [2.801, 5.381, 11.419], [7.113, 1.872, 13.194], [2.276, 1.418, 13.474], [7.208, 3.498, 18.19], [3.76, 0.22, 15.362]]}, "structure_after_r2SCAN": {"cell_angstrom": [10.5, 10.5, 30.0], "elements": "O Si Si Si O O O Si O O O Si Si O Si O Si Si Si O Si O O Si O O O Si Si O O O O O Si O O Si O O Si O O O O Si O O Si O O O O Si O Si O O O Si Si O O Si O O O O O O O O Hf O O Hf O O O O Hf O O Hf Hf O Hf O O O Hf O Hf O O O O O Hf O Hf O O O Hf O O Hf O O Hf Hf O O Hf O O O O Hf Hf O O O O Hf O Hf O O Hf O O O Hf O O O Hf O Hf O O Hf O O O O O Ac O Ac O O Ac Ac O Ac O Ac Ac O O Ac", "tags": "11100011111001000110111001011001110001011000001100101011000001110010000121212211121221122211111221212111221211112122221122111122221211222222112111111111111111111111", "positions_angstrom": [[7.037, 2.829, 10.254], [6.28, 4.233, 10.198], [6.771, 6.913, 9.135], [1.159, 3.825, 6.033], [6.919, 7.622, 6.049], [6.469, 1.469, 6.27], [10.25, 4.006, 9.928], [10.464, 2.68, 10.936], [10.599, 8.474, 12.37], [1.92, 7.179, 10.953], [4.68, 9.366, 10.945], [8.874, 3.632, 6.358], [10.361, 4.846, 8.534], [5.094, 7.752, 17.203], [3.841, 4.795, 5.837], [1.033, 4.197, 7.62], [7.846, 0.888, 6.947], [6.984, 1.186, 9.88], [4.261, 0.12, 10.023], [4.77, 3.497, 5.438], [7.747, 3.224, 16.432], [10.206, 1.213, 10.2], [2.797, 8.845, 12.715], [8.081, 8.376, 6.932], [1.217, 0.791, 8.27], [7.191, 6.696, 13.288], [1.856, 8.238, 7.45], [4.417, 8.716, 12.39], [0.528, 10.484, 9.5], [8.982, 2.022, 6.652], [10.392, 9.069, 8.902], [7.1, 4.534, 20.855], [6.617, 7.366, 10.671], [6.006, 4.946, 11.654], [2.26, 1.358, 7.167], [3.602, 4.779, 7.436], [3.718, 9.927, 8.66], [9.928, 9.003, 13.746], [2.317, 4.683, 5.244], [7.315, 0.417, 11.198], [2.723, 2.034, 12.142], [7.567, 8.204, 8.492], [1.594, 2.268, 6.018], [10.159, 4.002, 5.407], [4.715, 6.122, 5.515], [6.066, 3.047, 6.321], [3.511, 3.292, 12.811], [5.452, 0.997, 9.415], [0.318, 7.854, 7.926], [0.245, 6.421, 8.699], [1.538, 9.872, 10.628], [8.157, 9.908, 6.391], [1.599, 2.889, 11.216], [4.162, 3.597, 8.378], [9.696, 2.692, 12.336], [6.278, 6.537, 12.038], [7.372, 3.883, 5.796], [3.384, 2.216, 7.979], [7.768, 0.681, 8.533], [3.17, 9.232, 7.284], [5.41, 7.195, 6.525], [4.557, 4.103, 9.874], [7.156, 5.324, 9.378], [1.548, 8.575, 11.626], [5.585, 6.609, 8.04], [2.811, 0.039, 6.39], [3.52, 1.199, 10.987], [9.612, 7.793, 6.805], [8.996, 4.578, 7.681], [4.389, 8.449, 6.593], [5.712, 3.369, 7.893], [4.708, 7.085, 12.246], [4.262, 9.796, 24.132], [4.977, 2.498, 19.583], [5.735, 9.797, 22.747], [3.173, 9.7, 20.46], [2.97, 8.053, 24.504], [8.255, 6.295, 22.553], [4.802, 1.425, 14.241], [6.918, 8.091, 20.892], [1.171, 1.145, 17.97], [8.258, 2.796, 22.554], [4.286, 4.815, 20.328], [4.263, 2.796, 24.135], [6.847, 4.549, 23.039], [10.433, 7.292, 17.826], [3.512, 6.382, 16.611], [5.73, 6.297, 22.745], [0.164, 1.046, 24.555], [0.163, 8.047, 24.558], [5.929, 1.022, 18.535], [1.688, 8.108, 20.799], [0.355, 8.746, 19.191], [4.874, 0.994, 16.992], [9.562, 5.019, 19.778], [3.009, 9.797, 22.547], [5.41, 8.045, 24.56], [6.839, 6.328, 18.891], [9.514, 2.796, 24.136], [9.373, 7.979, 20.305], [1.596, 4.551, 23.033], [9.918, 0.008, 19.84], [8.292, 1.911, 15.67], [1.794, 4.512, 20.902], [1.6, 1.048, 23.032], [0.479, 6.3, 22.742], [10.153, 2.356, 18.084], [6.85, 1.046, 23.04], [2.296, 1.082, 20.907], [7.231, 1.0, 20.791], [5.758, 8.183, 18.998], [2.876, 6.257, 20.373], [5.734, 2.797, 22.748], [4.845, -0.371, 19.536], [1.599, 8.049, 23.031], [0.484, 9.798, 22.742], [0.161, 4.548, 24.558], [5.408, 4.548, 24.561], [7.161, 9.703, 18.635], [3.127, 2.953, 20.392], [9.512, 6.297, 24.135], [8.261, 9.79, 22.555], [4.204, 7.803, 20.229], [9.53, 7.795, 14.794], [1.828, 1.478, 16.173], [8.17, 9.739, 20.432], [3.007, 2.799, 22.551], [9.517, 9.794, 24.134], [8.221, 4.549, 24.509], [8.224, 1.049, 24.51], [0.455, 8.294, 16.176], [2.967, 4.553, 24.504], [0.128, 9.848, 17.346], [2.381, 7.973, 15.998], [6.848, 8.047, 23.038], [3.003, 6.306, 22.549], [0.482, 2.799, 22.743], [2.971, 1.05, 24.504], [4.26, 6.298, 24.133], [5.411, 1.046, 24.561], [5.82, 4.387, 19.111], [2.24, 2.756, 18.674], [8.221, 8.046, 24.511], [8.228, 6.266, 20.404], [4.601, 5.878, 15.019], [2.434, 6.293, 18.496], [4.8, 4.902, 17.55], [6.516, 3.801, 15.528], [8.887, -0.297, 13.651], [0.508, 4.743, 17.747], [5.238, 9.309, 13.603], [-0.058, 1.612, 14.474], [2.086, -0.598, 18.846], [2.193, 4.946, 16.05], [9.029, 2.682, 20.2], [6.886, 6.281, 15.6], [0.679, 9.688, 14.621], [4.096, 3.288, 15.522], [8.75, 4.504, 16.557], [3.041, 5.279, 11.698], [6.914, 1.14, 13.417], [2.024, 1.154, 13.267], [7.141, 2.871, 18.034], [3.427, -0.285, 15.09]]}, "run_times": ["melt and quench of 2 cells with the learned potential PET-MAD, 64 runs (164 atoms): 2,915 to 5,634 s each on 4 vCPUs (AMD EPYC, Intel Xeon).", "r²SCAN relaxation, 128 runs (164 atoms): 361 to 2,056 s each on 16 vCPUs (AMD EPYC, Intel Xeon).", "HSE06 single point, 4 runs (164 atoms): 862 to 1,192 s each on 16 vCPUs (AMD EPYC)."]}